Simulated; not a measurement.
{"formula": "Ba6RhS2Br3", "space_group": "C2/m", "property": "band gap", "method": {"name": "HSE06, without phonons or spin–orbit coupling", "program": "dft", "known_error": "In our tests HSE06 and r²SCAN disagreed on which magnets are half-metals, as on Co₂MnSi and Co₂FeSi, and we have no test of one spin's gap against measurement."}, "notes": ["HSE06 exaggerates a metal's splitting of the spins, and can make a half-metal of one that really has no such gap, or no moments.", "The calculation keeps the crystal's symmetry, so it could miss a gap that needs orbitals or charges to order, or atoms to pair.", "An atomic sphere holds only a third to three quarters of a 4d or 5d ion's spin.", "The remaining notes are on the crystal's structure and ground state.", "r²SCAN+rVV10 can give a metal moments that are too large, or that the real one lacks, and can choose the wrong order."], "caution": "The crystal's structure or ground state is in some doubt; see the notes after the results.", "values": {"band_gap_eV": 0.0, "sizes_of_the_largest_moments_within_atomic_spheres_μB": {"Rh": 0.12}}, "structure": {"cell": {"a": 7.958, "b": 13.633, "c": 8.219, "beta": 109.59}, "sites": [["Ba", "4i", 0.2584, 0, 0.7778], ["Ba", "8j", 0.2295, 0.1579, 0.2122], ["Rh", "2a", 0, 0, 0], ["S", "4g", 0, 0.3315, 0], ["Br", "2d", 0, 0.5, 0.5], ["Br", "4h", 0, 0.1738, 0.5]], "relaxed_in": "r²SCAN+rVV10", "starting_structure": "a calculated one from the Alexandria database"}, "ground_state": {"method": "r²SCAN+rVV10", "program": "dft", "energy_above_hull_meV_per_atom": 16, "band_gap_eV": 0.0, "magnetic_order": "ferromagnetic", "kind_of_order_is_decided_in_this_method": false}, "notes_on_the_results": {"notes": ["It is a half-metal in HSE06: the minority spin has a gap of 1.59 eV, with the Fermi level about 1.5 eV above the gap's lower edge.", "In r²SCAN+rVV10 it isn't a half-metal.", "The remaining notes are on the crystal's structure and ground state.", "The magnetic order is undecided, since a rougher run with opposed spins, which are slight within the atomic spheres, ended near or below parallel spins and wasn't followed up."]}, "run_times": {"this_property": ["HSE06 single point with band energies (12 atoms, 36 k-points, bands at 9 k-points, spin-polarised): 63 s on 32 vCPUs (Intel Xeon).", "PBEsol+U single point (12 atoms, 8 k-points, spin-polarised): 14 s on 4 vCPUs (Intel Xeon).", "HSE06 single point (12 atoms, 36 k-points, spin-polarised): 88 s on 32 vCPUs (Intel Xeon).", "Together these used 81 vCPU-minutes."]}}